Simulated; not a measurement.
{"formula": "Li2AgYBr6", "space_group": "C2", "property": "band gap", "method": {"name": "HSE06, without phonons or spin–orbit coupling, but for the values that name the coupling", "program": "dft"}, "notes": ["Coordinates of k are in the reciprocal axes of the conventional cell."], "values": {"band_gap_eV": 4.74, "gap_type": "indirect", "valence_top_at": "zone-boundary point k = (0, 1, 0)", "conduction_bottom_at": "Γ", "least_direct_gap_eV": 4.89, "least_direct_gap_at": "zone-boundary point k = (0, 1, 0)", "band_gap_with_spin_orbit_eV": 4.71}, "structure": {"cell": {"a": 6.862, "b": 11.894, "c": 6.881, "beta": 109.09}, "sites": [["Li", "2a", 0, 0, 0], ["Li", "2a", 0, 0.3394, 0], ["Ag", "2b", 0, 0.5093, 0.5], ["Y", "2a", 0, 0.6688, 0], ["Br", "4c", 0.2468, 0.4992, 0.2407], ["Br", "4c", 0.237, 0.1681, 0.2364], ["Br", "4c", 0.2474, 0.8376, 0.2369]], "relaxed_in": "r²SCAN+rVV10", "starting_structure": "a calculated one, made by putting other elements into a structure from the Materials Project or the Crystallography Open Database and relaxing it with the learned potential PET-OMat"}, "ground_state": {"method": "r²SCAN+rVV10", "program": "dft", "energy_above_hull_meV_per_atom": 12, "band_gap_eV": 3.95, "magnetic_order": "none"}, "notes_on_the_results": {"notes": ["The gap with spin–orbit coupling is HSE06's, less the 0.03 eV that the coupling takes from the gap in r²SCAN on this structure."], "on_the_method": {"known_error": "In our tests on ten ionic halides to which it gave 4 to 6 eV, HSE06 was 1.1 to 2.6 eV narrower than the measured band gap."}}, "run_times": {"this_property": ["HSE06 single point with band energies (10 atoms, 3×3×3 k-mesh, bands at 7 k-points): 10 s on 16 vCPUs (AMD EPYC).", "r²SCAN single point, 2 runs (10 atoms): 14 s (36 k-points) and 30 s (160 k-points) on 4 vCPUs (Intel Xeon).", "r²SCAN single point with band energies, 2 runs (10 atoms, 36 k-points): 24 s (bands at 69 k-points) and 26 s (bands at 44 k-points) on 4 vCPUs (Intel Xeon).", "r²SCAN+SOC single point with band energies (10 atoms, 36 k-points, with a search for the band edges over many further k-points): 17 s on 16 vCPUs (AMD EPYC).", "Together these used 13 vCPU-minutes.", "Of these, the runs added for a study of the band edges with spin–orbit coupling (methods run: r²SCAN, r²SCAN+SOC) used 11 vCPU-minutes.", "A calculation may also rest on runs that weren't added for it."]}}